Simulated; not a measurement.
{"material": "YTe on 4H-SiC(0001)", "family": "contacts to silicon carbide", "design": {"semiconductor": "4H-SiC", "face": "(0001)", "contact": "YTe"}, "name": "YTe on 4H-SiC(0001)", "semiconductor": "4H-SiC", "semiconductor_face": "(0001)", "contact": "YTe", "contact_structure": "relaxed from COD 9008769", "contact_space_group": "Fm-3m", "spin": "none, so any magnetic order is left out", "terminating_element": null, "segregated_element": null, "method": "Periodic cells of alternating semiconductor and contact, each with two interfaces and its own orientation of the contact, which takes the strain. The learned potential PET-MAD chose each cell's endings and arrangement. Our DFT code then relaxed all but the semiconductor's middle in r²SCAN (PAW, 480 eV). A barrier joins r²SCAN's Fermi level to the bulk's HSE06 band edges through the electrostatic potential in that middle, with spin–orbit coupling in the valence edge. It is the named face's, and the interface energy is the mean of that face's and the opposite one's. The interface energy is against the bulk semiconductor and the strained contact, whose strain energy is the learned potential's, at the chemical potentials given, which are in the middle of any range that is left free, and against the pure element for any added atoms. That with no reservoir has each cell at the potentials that favour it least, of those that the two crystals allow. A relaxation has settled once its forces are under 0.12 eV/Å and the next step promises under 0.03 eV, or once they are under 0.35 eV/Å and two steps have gained under 0.03 eV.", "check_against_measurements": {"summary": "This method failed its comparison with measurements on such contacts. Against 8 published barriers of cleanly laid or reacted contacts on bare 6H-SiC, it was 0.39 eV off (root mean square), and 0.18 eV too high on average. Seven more, on oxygen-covered 3C-SiC, were 0.71 eV too low. Over all 15, the difference between two contacts was 0.51 eV off, which is worse than the 0.41 eV of predicting none, and had the right sign in only 12 of 23 pairs that differ by 0.2 eV or more. Most compounds, and interface energies, are unchecked. The calculated gaps are 0.11 to 0.14 eV under the measured ones in Hara's thesis (Kyoto University). So these values are this method's, and aren't known to be a real contact's.", "properties": {}}, "notes": ["on this polar face the barrier is rough, as the potential's slope in the semiconductor's middle is followed in a straight line to the face", "every interface is clean and at 0 K; the search lets the outer 3 to 4 Å of each crystal mix, which for a reactive metal can take up most or all of the contact, as that may be only 11 Å thick", "the search is short and can miss the lowest arrangement, and the barriers have no image lowering or band bending", "the k-mesh is shifted to leave out the zone's centre, so states at a band's very edge aren't sampled; a negative barrier means that the Fermi level lies in the band, and its size is rough", "VASP supplied the band edges' small steps from the k-mesh to the true extrema, and the spin–orbit shift", "the search could add or remove outer atoms, so the element that meets the contact needn't be the one that usually ends this face"], "electron_barrier_eV": 0.67, "hole_barrier_eV": 2.47, "hse06_band_gap_eV": 3.14, "interface_energy_J_per_m2": 1.48, "interface_energy_with_no_reservoir_J_per_m2": 1.71, "values_are": "means over the cells", "cells_without_a_result": 0, "barrier_standard_error_eV": 0.19, "barrier_standard_error_is": "from the 0.27 eV by which such a contact's cells usually scatter", "chemical_potentials_against_the_elements_eV": {"Si": -0.36, "C": -0.36, "Y": -1.54, "Te": -1.54}, "cells": [{"contact_face": "(111)", "contact_strains_percent": [5.8, 5.8], "area_angstrom2": 73.7, "formula": "C81Si82Te16Y16", "electron_barrier_eV": 0.54, "hole_barrier_eV": 2.59, "interface_energy_J_per_m2": 1.46, "rough_electron_barrier_at_the_opposite_face_eV": 2.19, "k_mesh": [4, 4, 1], "largest_force_eV_per_angstrom": 0.143, "relaxation_settled": true, "thickest_mixed_layer_angstrom": 0.0, "contact_atoms": 32, "contact_atoms_over_3.6_angstrom_from_the_semiconductors": 21, "structure_from_the_learned_potential": {"lattice_angstrom": [[9.227, 0.0, 0.0], [-4.614, 7.991, 0.0], [-1.428, 1.333, 37.006]], "species": ["Te", "Te", "Te", "Te", "Y", "Y", "Y", "Y", "C", "C", "C", "C", "C", "C", "C", "C", "C", "Si", "Si", "Si", "Si", "Si", "Si", "Si", "Si", "Si", "C", "C", "C", "C", "C", "C", "C", "C", "C", "Si", "Si", "Si", "Si", "Si", "Si", "Si", "Si", "Si", "C", "C", "C", "C", "C", "C", "C", "C", "C", "Si", "Si", "Si", "Si", "Si", "Si", "Si", "Si", "Si", "C", "C", "C", "C", "C", "C", "C", "C", "C", "Si", "Si", "Si", "Si", "Si", "Si", "Si", "Si", "Si", "C", "C", "C", "C", "C", "C", "C", "C", "C", "Si", "Si", "Si", "Si", "Si", "Si", "Si", "Si", "Si", "C", "C", "C", "C", "C", "C", "C", "C", "C", "Si", "Si", "Si", "Si", "Si", "Si", "Si", "Si", "Si", "C", "C", "C", "C", "C", "C", "C", "C", "C", "Si", "Si", "Si", "Si", "Si", "Si", "Si", "Si", "Si", "C", "C", "C", "C", "C", "C", "C", "C", "C", "Si", "Si", "Si", "Si", "Si", "Si", "Si", "Si", "Si", "C", "C", "C", "C", "C", "C", "C", "C", "C", "Si", "Si", "Si", "Si", "Si", "Si", "Si", "Si", "Si", "Si", "Y", "Te", "Te", "Te", "Te", "Y", "Y", "Y", "Te", "Te", "Te", "Te", "Y", "Y", "Y", "Y", "Te", "Te", "Te", "Te", "Y", "Y", "Y", "Y"], "cartesian_positions_angstrom": [[1.537, 4.447, -14.452], [6.146, 4.337, -13.921], [8.376, 0.469, -13.957], [3.911, 0.476, -13.967], [1.527, 6.578, -12.153], [-0.32, 3.362, -12.158], [3.38, 3.364, -12.149], [-3.076, 7.105, -12.16], [1.534, 2.672, -10.542], [0.004, 5.32, -10.547], [3.062, 5.32, -10.548], [4.596, 2.67, -10.38], [-1.528, 2.668, -10.382], [1.535, 7.974, -10.383], [-1.612, 7.949, -10.349], [-4.545, 7.949, -10.349], [-3.079, 5.408, -10.346], [6.148, 1.774, -9.858], [1.534, 4.438, -9.824], [0.015, 1.721, -9.796], [3.055, 1.721, -9.794], [4.647, 4.48, -9.798], [-0.059, 7.112, -9.797], [3.127, 7.112, -9.799], [-1.578, 4.479, -9.798], [-3.079, 7.101, -9.55], [1.536, 4.438, -7.917], [6.15, 1.774, -7.904], [0.014, 1.777, -7.884], [-0.006, 7.087, -7.885], [3.059, 1.776, -7.883], [3.079, 7.086, -7.886], [4.602, 4.449, -7.885], [-1.53, 4.449, -7.885], [-3.077, 7.102, -7.724], [7.683, 0.888, -7.27], [6.15, 3.544, -7.27], [4.618, 0.889, -7.269], [3.074, 3.55, -7.268], [-0.0, 3.55, -7.268], [1.537, 6.213, -7.268], [1.537, 0.906, -7.205], [4.595, 6.203, -7.207], [-1.522, 6.203, -7.206], [1.538, 6.212, -5.362], [4.612, 0.886, -5.361], [3.074, 3.552, -5.361], [4.606, 6.21, -5.324], [7.691, 0.886, -5.362], [6.152, 3.553, -5.362], [-1.53, 6.21, -5.324], [1.538, 0.897, -5.323], [0.002, 3.552, -5.362], [3.071, 7.104, -4.727], [6.152, 1.775, -4.738], [4.612, 4.433, -4.727], [-3.076, 7.102, -4.722], [-0.004, 1.779, -4.727], [-1.537, 4.433, -4.728], [0.005, 7.104, -4.727], [3.08, 1.779, -4.727], [1.538, 4.439, -4.734], [3.076, 7.103, -2.836], [6.152, 1.776, -2.836], [4.614, 4.44, -2.836], [-3.076, 7.103, -2.836], [0.0, 1.776, -2.836], [-1.538, 4.44, -2.836], [0.0, 7.103, -2.836], [3.076, 1.776, -2.836], [1.538, 4.44, -2.836], [0.0, 0.0, -2.205], [7.69, 2.664, -2.205], [6.152, 5.327, -2.205], [-1.538, 7.991, -2.205], [1.538, 2.664, -2.205], [0.0, 5.327, -2.205], [1.538, 7.991, -2.205], [4.614, 2.664, -2.205], [3.076, 5.327, -2.205], [0.0, 0.0, -0.312], [7.69, 2.664, -0.312], [6.152, 5.327, -0.312], [-1.538, 7.991, -0.312], [1.538, 2.664, -0.312], [0.0, 5.327, -0.312], [1.538, 7.991, -0.312], [4.614, 2.664, -0.312], [3.076, 5.327, -0.312], [3.076, 7.103, 0.312], [6.152, 1.776, 0.312], [4.614, 4.44, 0.312], [-3.076, 7.103, 0.312], [0.0, 1.776, 0.312], [-1.538, 4.44, 0.312], [0.0, 7.103, 0.312], [3.076, 1.776, 0.312], [1.538, 4.44, 0.312], [3.076, 7.103, 2.199], [6.152, 1.776, 2.199], [4.614, 4.44, 2.199], [-3.076, 7.103, 2.199], [0.0, 1.776, 2.199], [-1.538, 4.44, 2.199], [0.0, 7.103, 2.199], [3.076, 1.776, 2.199], [1.538, 4.44, 2.199], [1.538, 6.215, 2.83], [4.614, 0.888, 2.83], [3.076, 3.552, 2.83], [4.614, 6.215, 2.83], [7.69, 0.888, 2.83], [6.152, 3.552, 2.83], [-1.538, 6.215, 2.83], [1.538, 0.888, 2.83], [0.0, 3.552, 2.83], [1.54, 6.22, 4.731], [4.614, 0.888, 4.723], [3.083, 3.553, 4.735], [4.614, 6.216, 4.743], [7.687, 0.887, 4.734], [6.146, 3.553, 4.734], [-1.539, 6.22, 4.73], [1.542, 0.887, 4.734], [0.001, 3.554, 4.728], [3.077, 7.103, 5.36], [6.143, 1.774, 5.34], [4.615, 4.443, 5.368], [-3.076, 7.103, 5.36], [0.001, 1.773, 5.336], [-1.542, 4.444, 5.334], [0.0, 7.107, 5.34], [3.084, 1.775, 5.342], [1.544, 4.444, 5.335], [-1.544, 4.444, 7.224], [1.548, 4.444, 7.226], [0.002, 1.775, 7.225], [-0.0, 7.109, 7.24], [6.134, 1.771, 7.243], [3.092, 1.774, 7.245], [-3.076, 7.104, 7.272], [3.077, 7.104, 7.271], [4.615, 4.448, 7.294], [7.68, 2.664, 7.806], [1.548, 2.666, 7.815], [0.002, 5.32, 7.816], [-1.54, 7.991, 7.871], [1.54, 7.988, 7.871], [4.614, 2.672, 7.887], [-4.614, 7.999, 7.89], [-3.059, 5.333, 7.908], [3.063, 5.333, 7.91], [7.659, 2.658, 9.674], [1.566, 2.663, 9.688], [0.003, 5.319, 9.693], [-1.534, 7.996, 9.802], [1.529, 7.989, 9.805], [-0.002, 0.026, 9.796], [-3.038, 5.335, 9.846], [3.046, 5.334, 9.848], [4.612, 2.684, 9.881], [-0.005, 7.066, 10.288], [-0.003, 1.86, 10.3], [6.173, 1.776, 10.344], [3.052, 1.778, 10.365], [4.619, 4.499, 10.401], [-1.465, 4.383, 10.404], [1.47, 4.39, 10.421], [-3.075, 7.131, 10.51], [3.074, 7.126, 10.513], [-0.026, 3.414, 12.203], [-0.0, 0.079, 12.764], [-0.057, 6.576, 12.85], [6.586, 1.715, 12.927], [2.656, 1.73, 12.961], [4.65, 5.008, 12.95], [1.864, 4.503, 14.039], [-1.854, 4.43, 14.172], [4.677, 0.569, 14.977], [0.107, 3.132, 16.275], [-2.287, 7.031, 16.22], [4.753, 3.277, 16.269], [2.463, 7.035, 16.168], [4.699, 5.731, 18.074], [6.857, 1.758, 17.984], [0.107, 5.838, 17.88], [2.607, 1.778, 17.977], [-2.144, 4.449, 19.636], [0.118, 0.518, 19.367], [2.344, 4.441, 19.645], [4.72, 0.377, 19.726], [2.696, 7.216, 21.19], [4.725, 3.132, 21.172], [-2.485, 7.209, 21.205], [0.085, 2.846, 21.226]]}, "structure_relaxed_in_r2scan": {"lattice_angstrom": [[9.227, 0.0, 0.0], [-4.614, 7.991, 0.0], [-1.397, 1.296, 37.075]], "species": ["Te", "Te", "Te", "Te", "Y", "Y", "Y", "Y", "C", "C", "C", "C", "C", "C", "C", "C", "C", "Si", "Si", "Si", "Si", "Si", "Si", "Si", "Si", "Si", "C", "C", "C", "C", "C", "C", "C", "C", "C", "Si", "Si", "Si", "Si", "Si", "Si", "Si", "Si", "Si", "C", "C", "C", "C", "C", "C", "C", "C", "C", "Si", "Si", "Si", "Si", "Si", "Si", "Si", "Si", "Si", "C", "C", "C", "C", "C", "C", "C", "C", "C", "Si", "Si", "Si", "Si", "Si", "Si", "Si", "Si", "Si", "C", "C", "C", "C", "C", "C", "C", "C", "C", "Si", "Si", "Si", "Si", "Si", "Si", "Si", "Si", "Si", "C", "C", "C", "C", "C", "C", "C", "C", "C", "Si", "Si", "Si", "Si", "Si", "Si", "Si", "Si", "Si", "C", "C", "C", "C", "C", "C", "C", "C", "C", "Si", "Si", "Si", "Si", "Si", "Si", "Si", "Si", "Si", "C", "C", "C", "C", "C", "C", "C", "C", "C", "Si", "Si", "Si", "Si", "Si", "Si", "Si", "Si", "Si", "C", "C", "C", "C", "C", "C", "C", "C", "C", "Si", "Si", "Si", "Si", "Si", "Si", "Si", "Si", "Si", "Si", "Y", "Te", "Te", "Te", "Te", "Y", "Y", "Y", "Te", "Te", "Te", "Te", "Y", "Y", "Y", "Y", "Te", "Te", "Te", "Te", "Y", "Y", "Y", "Y"], "cartesian_positions_angstrom": [[1.54, 4.441, -14.483], [6.143, 4.427, -14.101], [8.439, 0.475, -14.059], [3.851, 0.464, -14.073], [1.531, 6.576, -12.099], [-0.315, 3.376, -12.102], [3.386, 3.375, -12.102], [-3.073, 7.102, -12.168], [1.537, 2.673, -10.547], [0.005, 5.326, -10.547], [3.067, 5.325, -10.546], [4.604, 2.67, -10.375], [-1.53, 2.67, -10.375], [1.537, 7.982, -10.374], [-1.608, 7.952, -10.358], [-4.544, 7.953, -10.358], [-3.075, 5.408, -10.36], [6.152, 1.777, -9.857], [1.536, 4.44, -9.828], [0.018, 1.716, -9.796], [3.058, 1.716, -9.796], [4.658, 4.487, -9.796], [-0.063, 7.12, -9.793], [3.138, 7.12, -9.797], [-1.583, 4.486, -9.794], [-3.076, 7.104, -9.563], [1.541, 4.443, -7.919], [6.151, 1.778, -7.908], [0.016, 1.776, -7.884], [-0.008, 7.09, -7.884], [3.062, 1.776, -7.886], [3.084, 7.087, -7.886], [4.602, 4.453, -7.886], [-1.528, 4.453, -7.884], [-3.075, 7.104, -7.737], [7.682, 0.89, -7.277], [6.15, 3.547, -7.274], [4.621, 0.892, -7.272], [3.077, 3.55, -7.271], [0.002, 3.552, -7.275], [1.538, 6.219, -7.272], [1.539, 0.906, -7.211], [4.601, 6.206, -7.211], [-1.523, 6.207, -7.21], [1.539, 6.214, -5.361], [4.613, 0.886, -5.358], [3.073, 3.553, -5.36], [4.608, 6.211, -5.324], [7.692, 0.887, -5.362], [6.153, 3.555, -5.36], [-1.531, 6.21, -5.324], [1.537, 0.897, -5.325], [0.004, 3.552, -5.365], [3.072, 7.104, -4.73], [6.153, 1.777, -4.741], [4.612, 4.435, -4.73], [-3.075, 7.104, -4.724], [-0.004, 1.78, -4.73], [-1.534, 4.434, -4.73], [0.004, 7.103, -4.73], [3.079, 1.779, -4.73], [1.537, 4.44, -4.736], [3.076, 7.103, -2.836], [6.152, 1.776, -2.836], [4.614, 4.44, -2.836], [-3.076, 7.103, -2.836], [0.0, 1.776, -2.836], [-1.538, 4.44, -2.836], [0.0, 7.103, -2.836], [3.076, 1.776, -2.836], [1.538, 4.44, -2.836], [0.0, 0.0, -2.205], [7.69, 2.664, -2.205], [6.152, 5.327, -2.205], [-1.538, 7.991, -2.205], [1.538, 2.664, -2.205], [0.0, 5.327, -2.205], [1.538, 7.991, -2.205], [4.614, 2.664, -2.205], [3.076, 5.327, -2.205], [0.0, 0.0, -0.312], [7.69, 2.664, -0.312], [6.152, 5.327, -0.312], [-1.538, 7.991, -0.312], [1.538, 2.664, -0.312], [0.0, 5.327, -0.312], [1.538, 7.991, -0.312], [4.614, 2.664, -0.312], [3.076, 5.327, -0.312], [3.076, 7.103, 0.312], [6.152, 1.776, 0.312], [4.614, 4.44, 0.312], [-3.076, 7.103, 0.312], [0.0, 1.776, 0.312], [-1.538, 4.44, 0.312], [0.0, 7.103, 0.312], [3.076, 1.776, 0.312], [1.538, 4.44, 0.312], [3.076, 7.103, 2.199], [6.152, 1.776, 2.199], [4.614, 4.44, 2.199], [-3.076, 7.103, 2.199], [0.0, 1.776, 2.199], [-1.538, 4.44, 2.199], [0.0, 7.103, 2.199], [3.076, 1.776, 2.199], [1.538, 4.44, 2.199], [1.538, 6.215, 2.83], [4.614, 0.888, 2.83], [3.076, 3.552, 2.83], [4.614, 6.215, 2.83], [7.69, 0.888, 2.83], [6.152, 3.552, 2.83], [-1.538, 6.215, 2.83], [1.538, 0.888, 2.83], [0.0, 3.552, 2.83], [1.54, 6.215, 4.731], [4.612, 0.884, 4.722], [3.082, 3.551, 4.734], [4.612, 6.214, 4.743], [7.687, 0.886, 4.734], [6.146, 3.549, 4.735], [-1.539, 6.216, 4.73], [1.542, 0.887, 4.733], [0.001, 3.553, 4.726], [3.074, 7.102, 5.359], [6.142, 1.77, 5.343], [4.614, 4.44, 5.367], [-3.075, 7.102, 5.356], [0.001, 1.776, 5.335], [-1.542, 4.441, 5.336], [0.0, 7.105, 5.342], [3.084, 1.773, 5.344], [1.542, 4.44, 5.34], [-1.548, 4.438, 7.224], [1.545, 4.44, 7.23], [0.002, 1.778, 7.217], [-0.0, 7.103, 7.241], [6.139, 1.767, 7.245], [3.085, 1.765, 7.246], [-3.078, 7.102, 7.26], [3.077, 7.098, 7.265], [4.617, 4.442, 7.288], [7.683, 2.659, 7.818], [1.544, 2.662, 7.825], [-0.002, 5.317, 7.82], [-1.544, 7.981, 7.881], [1.542, 7.98, 7.88], [4.611, 2.661, 7.881], [-4.614, 8.005, 7.879], [-3.061, 5.333, 7.906], [3.064, 5.328, 7.907], [7.661, 2.644, 9.685], [1.561, 2.648, 9.695], [0.002, 5.314, 9.693], [-1.549, 7.978, 9.812], [1.543, 7.969, 9.814], [-0.001, 0.028, 9.767], [-3.05, 5.33, 9.837], [3.05, 5.33, 9.839], [4.613, 2.667, 9.867], [-0.007, 7.062, 10.291], [-0.003, 1.83, 10.329], [6.178, 1.756, 10.344], [3.047, 1.761, 10.359], [4.615, 4.479, 10.374], [-1.487, 4.386, 10.386], [1.488, 4.391, 10.4], [-3.114, 7.122, 10.552], [3.114, 7.121, 10.557], [-0.023, 3.411, 12.185], [0.014, -0.074, 12.916], [-0.078, 6.507, 12.839], [6.664, 1.671, 12.922], [2.584, 1.696, 12.948], [4.632, 4.926, 12.919], [1.837, 4.484, 14.064], [-1.856, 4.396, 14.174], [4.683, 0.517, 14.982], [0.101, 3.103, 16.232], [-2.367, 7.036, 16.101], [4.732, 3.21, 16.281], [2.521, 7.012, 16.071], [4.742, 5.801, 17.969], [6.974, 1.68, 17.932], [0.072, 5.865, 17.803], [2.475, 1.663, 17.926], [-2.173, 4.403, 19.558], [0.12, 0.445, 19.442], [2.396, 4.42, 19.551], [4.734, 0.404, 19.611], [2.569, 7.208, 21.144], [4.748, 3.046, 21.205], [-2.311, 7.168, 21.128], [0.121, 2.917, 21.128]]}}, {"contact_face": "(111)", "contact_strains_percent": [-6.7, -6.7], "area_angstrom2": 57.4, "formula": "C63Si63Te12Y14", "electron_barrier_eV": 0.79, "hole_barrier_eV": 2.34, "interface_energy_J_per_m2": 1.5, "rough_electron_barrier_at_the_opposite_face_eV": 2.49, "k_mesh": [4, 4, 1], "largest_force_eV_per_angstrom": 0.106, "relaxation_settled": true, "thickest_mixed_layer_angstrom": 0.0, "contact_atoms": 26, "contact_atoms_over_3.6_angstrom_from_the_semiconductors": 20, "structure_from_the_learned_potential": {"lattice_angstrom": [[-1.538, 7.991, 0.0], [-6.152, -5.327, 0.0], [0.75, -3.095, 36.89]], "species": ["Te", "Te", "Te", "Te", "Y", "Y", "Y", "C", "C", "C", "C", "C", "C", "C", "Si", "Si", "Si", "Si", "Si", "Si", "Si", "C", "C", "C", "C", "C", "C", "C", "Si", "Si", "Si", "Si", "Si", "Si", "Si", "C", "C", "C", "C", "C", "C", "C", "Si", "Si", "Si", "Si", "Si", "Si", "Si", "C", "C", "C", "C", "C", "C", "C", "Si", "Si", "Si", "Si", "Si", "Si", "Si", "C", "C", "C", "C", "C", "C", "C", "Si", "Si", "Si", "Si", "Si", "Si", "Si", "C", "C", "C", "C", "C", "C", "C", "Si", "Si", "Si", "Si", "Si", "Si", "Si", "C", "C", "C", "C", "C", "C", "C", "Si", "Si", "Si", "Si", "Si", "Si", "Si", "C", "C", "C", "C", "C", "C", "C", "Si", "Si", "Si", "Si", "Si", "Si", "Si", "C", "C", "C", "C", "C", "C", "C", "Si", "Si", "Si", "Si", "Si", "Si", "Si", "Y", "Y", "Y", "Te", "Te", "Te", "Te", "Y", "Y", "Y", "Y", "Te", "Te", "Te", "Te", "Y", "Y", "Y", "Y"], "cartesian_positions_angstrom": [[-0.884, 1.368, -14.342], [-3.814, -1.462, -14.339], [-1.408, 5.421, -14.339], [-4.6, 2.647, -14.439], [-2.686, 3.698, -12.107], [-4.685, 0.481, -12.103], [-4.924, -4.186, -12.1], [-4.618, 2.661, -10.572], [-6.143, -5.28, -10.421], [-3.128, -0.016, -10.42], [-3.042, 5.29, -10.422], [-6.123, -0.007, -10.355], [-4.638, -2.691, -10.358], [-1.554, 2.693, -10.355], [-1.542, -0.89, -9.95], [-3.071, 1.742, -9.8], [-6.188, 1.782, -9.799], [-4.593, 4.461, -9.801], [-4.608, -0.952, -9.716], [-1.493, 4.476, -9.715], [-6.214, -3.531, -9.719], [-1.539, -0.89, -7.937], [-4.608, 4.423, -7.89], [-3.094, 1.774, -7.889], [-6.144, 1.788, -7.889], [-6.164, -3.55, -7.836], [-1.532, 4.445, -7.834], [-4.613, -0.901, -7.834], [-3.052, -1.78, -7.264], [-1.549, 6.235, -7.263], [-1.553, 0.866, -7.264], [-4.62, 0.886, -7.251], [-3.075, 3.545, -7.251], [-6.15, 3.554, -7.251], [-6.153, -1.778, -7.213], [-1.545, 0.883, -5.356], [-3.076, 3.549, -5.35], [-6.152, -1.777, -5.328], [-1.538, 6.223, -5.356], [-3.069, -1.781, -5.356], [-4.615, 0.888, -5.35], [-6.15, 3.552, -5.35], [-6.156, -3.557, -4.73], [-1.54, 4.444, -4.73], [-4.608, -0.89, -4.73], [-6.152, 1.776, -4.73], [-1.538, -0.889, -4.73], [-3.077, 1.774, -4.73], [-4.612, 4.438, -4.73], [-6.152, -3.552, -2.836], [-1.538, 4.44, -2.836], [-4.614, -0.888, -2.836], [-6.152, 1.776, -2.836], [-1.538, -0.888, -2.836], [-3.076, 1.776, -2.836], [-4.614, 4.44, -2.836], [-4.614, -2.664, -2.205], [-6.152, 0.0, -2.205], [-3.076, 0.0, -2.205], [-4.614, 2.664, -2.205], [0.0, 0.0, -2.205], [-1.538, 2.664, -2.205], [-3.076, 5.327, -2.205], [-4.614, -2.664, -0.312], [-6.152, 0.0, -0.312], [-3.076, 0.0, -0.312], [-4.614, 2.664, -0.312], [0.0, 0.0, -0.312], [-1.538, 2.664, -0.312], [-3.076, 5.327, -0.312], [-6.152, -3.552, 0.312], [-1.538, 4.44, 0.312], [-4.614, -0.888, 0.312], [-6.152, 1.776, 0.312], [-1.538, -0.888, 0.312], [-3.076, 1.776, 0.312], [-4.614, 4.44, 0.312], [-6.152, -3.552, 2.199], [-1.538, 4.44, 2.199], [-4.614, -0.888, 2.199], [-6.152, 1.776, 2.199], [-1.538, -0.888, 2.199], [-3.076, 1.776, 2.199], [-4.614, 4.44, 2.199], [-1.538, 0.888, 2.83], [-3.076, 3.552, 2.83], [-6.152, -1.776, 2.83], [-1.538, 6.215, 2.83], [-3.076, -1.776, 2.83], [-4.614, 0.888, 2.83], [-6.152, 3.552, 2.83], [-1.538, 0.885, 4.732], [-3.071, 3.553, 4.732], [-6.154, -1.776, 4.733], [-1.537, 6.217, 4.731], [-3.074, -1.771, 4.733], [-4.615, 0.892, 4.732], [-6.148, 3.551, 4.733], [-6.151, -3.557, 5.342], [-1.537, 4.447, 5.354], [-4.618, -0.883, 5.342], [-6.156, 1.773, 5.354], [-1.532, -0.889, 5.353], [-3.075, 1.777, 5.343], [-4.607, 4.443, 5.342], [-4.607, 4.445, 7.234], [-6.151, -3.556, 7.234], [-4.619, -0.882, 7.235], [-6.161, 1.767, 7.262], [-1.523, -0.888, 7.261], [-1.542, 4.457, 7.262], [-3.075, 1.778, 7.258], [-1.515, 2.684, 7.828], [-3.071, -0.026, 7.828], [-4.64, 2.678, 7.83], [-4.613, -2.662, 7.839], [-6.148, -0.01, 7.91], [-7.68, 2.674, 7.909], [-3.088, 5.335, 7.909], [-4.616, -2.662, 9.695], [-1.54, 2.692, 9.756], [-3.054, -0.012, 9.757], [-4.637, 2.654, 9.76], [-7.651, 2.692, 9.834], [-3.121, 5.35, 9.834], [-6.148, -0.047, 9.837], [-3.077, 1.776, 9.952], [-6.132, -3.461, 10.442], [-4.705, 4.417, 10.446], [-4.545, -0.952, 10.445], [-1.604, 4.443, 10.477], [-6.122, 1.721, 10.479], [-1.504, -0.831, 10.48], [-6.117, -0.654, 12.815], [-7.131, 3.032, 12.825], [-3.7, 5.649, 12.833], [-4.64, -2.656, 14.686], [-2.275, 3.844, 14.747], [-1.69, 0.042, 14.786], [-5.283, 1.444, 14.79], [-1.55, 6.192, 16.56], [-4.603, 3.646, 16.722], [-0.757, 2.207, 16.739], [-3.901, -0.481, 16.744], [-6.924, 3.059, 18.575], [-3.784, 5.823, 18.672], [-6.202, -0.884, 18.666], [-3.117, 1.793, 18.652], [-2.328, 3.991, 20.663], [-5.477, 1.354, 20.592], [-1.479, 0.104, 20.587], [-4.593, -2.749, 20.521]]}, "structure_relaxed_in_r2scan": {"lattice_angstrom": [[-1.538, 7.991, 0.0], [-6.152, -5.327, 0.0], [0.773, -3.084, 36.876]], "species": ["Te", "Te", "Te", "Te", "Y", "Y", "Y", "C", "C", "C", "C", "C", "C", "C", "Si", "Si", "Si", "Si", "Si", "Si", "Si", "C", "C", "C", "C", "C", "C", "C", "Si", "Si", "Si", "Si", "Si", "Si", "Si", "C", "C", "C", "C", "C", "C", "C", "Si", "Si", "Si", "Si", "Si", "Si", "Si", "C", "C", "C", "C", "C", "C", "C", "Si", "Si", "Si", "Si", "Si", "Si", "Si", "C", "C", "C", "C", "C", "C", "C", "Si", "Si", "Si", "Si", "Si", "Si", "Si", "C", "C", "C", "C", "C", "C", "C", "Si", "Si", "Si", "Si", "Si", "Si", "Si", "C", "C", "C", "C", "C", "C", "C", "Si", "Si", "Si", "Si", "Si", "Si", "Si", "C", "C", "C", "C", "C", "C", "C", "Si", "Si", "Si", "Si", "Si", "Si", "Si", "C", "C", "C", "C", "C", "C", "C", "Si", "Si", "Si", "Si", "Si", "Si", "Si", "Y", "Y", "Y", "Te", "Te", "Te", "Te", "Y", "Y", "Y", "Y", "Te", "Te", "Te", "Te", "Y", "Y", "Y", "Y"], "cartesian_positions_angstrom": [[-0.857, 1.384, -14.373], [-3.834, -1.4, -14.393], [-1.45, 5.422, -14.373], [-4.611, 2.656, -14.469], [-2.721, 3.692, -12.062], [-4.664, 0.523, -12.053], [-4.911, -4.214, -12.058], [-4.613, 2.663, -10.588], [-6.143, -5.286, -10.408], [-3.116, -0.015, -10.408], [-3.042, 5.298, -10.412], [-6.127, -0.01, -10.359], [-4.634, -2.682, -10.361], [-1.543, 2.69, -10.358], [-1.538, -0.889, -9.927], [-3.054, 1.742, -9.788], [-6.192, 1.774, -9.788], [-4.594, 4.473, -9.791], [-4.606, -0.951, -9.713], [-1.489, 4.476, -9.713], [-6.208, -3.527, -9.713], [-1.537, -0.889, -7.93], [-4.611, 4.422, -7.885], [-3.092, 1.781, -7.883], [-6.139, 1.786, -7.883], [-6.161, -3.549, -7.835], [-1.53, 4.444, -7.835], [-4.613, -0.899, -7.835], [-3.055, -1.777, -7.264], [-1.548, 6.233, -7.263], [-1.55, 0.869, -7.264], [-4.616, 0.886, -7.248], [-3.075, 3.55, -7.248], [-6.151, 3.554, -7.248], [-6.152, -1.777, -7.216], [-1.546, 0.884, -5.353], [-3.077, 3.55, -5.346], [-6.152, -1.776, -5.328], [-1.537, 6.223, -5.353], [-3.069, -1.781, -5.353], [-4.615, 0.889, -5.346], [-6.15, 3.552, -5.346], [-6.155, -3.556, -4.732], [-1.539, 4.444, -4.732], [-4.609, -0.89, -4.732], [-6.152, 1.777, -4.731], [-1.538, -0.888, -4.733], [-3.077, 1.775, -4.731], [-4.613, 4.439, -4.731], [-6.152, -3.552, -2.836], [-1.538, 4.44, -2.836], [-4.614, -0.888, -2.836], [-6.152, 1.776, -2.836], [-1.538, -0.888, -2.836], [-3.076, 1.776, -2.836], [-4.614, 4.44, -2.836], [-4.614, -2.664, -2.205], [-6.152, 0.0, -2.205], [-3.076, 0.0, -2.205], [-4.614, 2.664, -2.205], [0.0, 0.0, -2.205], [-1.538, 2.664, -2.205], [-3.076, 5.327, -2.205], [-4.614, -2.664, -0.312], [-6.152, 0.0, -0.312], [-3.076, 0.0, -0.312], [-4.614, 2.664, -0.312], [0.0, 0.0, -0.312], [-1.538, 2.664, -0.312], [-3.076, 5.327, -0.312], [-6.152, -3.552, 0.312], [-1.538, 4.44, 0.312], [-4.614, -0.888, 0.312], [-6.152, 1.776, 0.312], [-1.538, -0.888, 0.312], [-3.076, 1.776, 0.312], [-4.614, 4.44, 0.312], [-6.152, -3.552, 2.199], [-1.538, 4.44, 2.199], [-4.614, -0.888, 2.199], [-6.152, 1.776, 2.199], [-1.538, -0.888, 2.199], [-3.076, 1.776, 2.199], [-4.614, 4.44, 2.199], [-1.538, 0.888, 2.83], [-3.076, 3.552, 2.83], [-6.152, -1.776, 2.83], [-1.538, 6.215, 2.83], [-3.076, -1.776, 2.83], [-4.614, 0.888, 2.83], [-6.152, 3.552, 2.83], [-1.539, 0.885, 4.73], [-3.073, 3.553, 4.731], [-6.154, -1.774, 4.734], [-1.538, 6.215, 4.733], [-3.075, -1.775, 4.734], [-4.616, 0.89, 4.731], [-6.152, 3.549, 4.735], [-6.154, -3.554, 5.344], [-1.539, 4.445, 5.356], [-4.616, -0.885, 5.345], [-6.156, 1.772, 5.355], [-1.534, -0.89, 5.354], [-3.076, 1.776, 5.338], [-4.61, 4.439, 5.344], [-4.611, 4.439, 7.235], [-6.154, -3.555, 7.234], [-4.616, -0.885, 7.235], [-6.158, 1.764, 7.261], [-1.525, -0.888, 7.261], [-1.544, 4.452, 7.263], [-3.075, 1.776, 7.244], [-1.522, 2.679, 7.842], [-3.071, -0.022, 7.841], [-4.635, 2.67, 7.841], [-4.614, -2.664, 7.846], [-6.148, -0.018, 7.911], [-7.676, 2.675, 7.908], [-3.094, 5.333, 7.91], [-4.616, -2.665, 9.689], [-1.551, 2.692, 9.772], [-3.047, -0.003, 9.768], [-4.632, 2.639, 9.767], [-7.643, 2.695, 9.819], [-3.13, 5.352, 9.824], [-6.146, -0.058, 9.827], [-3.077, 1.776, 9.98], [-6.132, -3.453, 10.465], [-4.715, 4.404, 10.463], [-4.534, -0.959, 10.464], [-1.618, 4.464, 10.471], [-6.132, 1.699, 10.474], [-1.48, -0.83, 10.471], [-6.119, -0.623, 12.782], [-7.16, 3.007, 12.791], [-3.648, 5.62, 12.774], [-4.626, -2.671, 14.685], [-2.286, 3.821, 14.734], [-1.684, 0.019, 14.774], [-5.302, 1.422, 14.8], [-1.564, 6.18, 16.564], [-4.587, 3.65, 16.745], [-0.752, 2.215, 16.743], [-3.882, -0.461, 16.748], [-6.92, 3.063, 18.572], [-3.788, 5.835, 18.666], [-6.189, -0.86, 18.643], [-3.101, 1.801, 18.639], [-2.311, 4.012, 20.626], [-5.441, 1.361, 20.567], [-1.484, 0.102, 20.563], [-4.605, -2.725, 20.51]]}}], "notes_on_the_results": {"notes": ["the search could add or remove atoms at the chemical potentials given, as if from a reservoir, and the interface energy includes what that gained; had the two crystals been their only source, with pure elements left over, the same cells would give 1.71 J/m², or less if those elements reacted in turn"]}, "run_times": ["structure search with the learned potential PET-MAD, 2 runs (152 to 195 atoms): 775 to 949 s each on 16 vCPUs (AMD EPYC).", "r²SCAN relaxation in our DFT code, 2 runs (152 to 195 atoms): 137 to 247 s each on 16 vCPUs (AMD EPYC).", "r²SCAN single point in our DFT code (195 atoms): 1,098 s on 16 vCPUs (Intel Xeon).", "r²SCAN single point in our DFT code (152 atoms): 135 s on 16 vCPUs (AMD EPYC)."]}